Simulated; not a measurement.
{"fragment": "CH2C", "formula": "C2H2", "face": "MnP-type RhSi(011)", "about": "Part of a network of reactions for the thermal atomic layer deposition of RhSi on itself. The slab was cut from the crystal at rev-vdW-DF2's lattice (a = 5.570, b = 3.107, c = 6.393 Å), and is 7.0 Å thick, with its lowest 50% of atoms held and Si outermost. In rev-vdW-DF2 it had the lowest surface energy of 38 endings of 9 low-index faces that aren't polar, each in its smallest cell, at chemical potentials midway between those of the film's equilibria with its two neighbouring solids. In rev-vdW-DF2's tests of this slab with Cl, CO and an adatom, a finer k-mesh than the energies' moved an energy of adsorption by up to 0.02 eV (1.2%), and more held layers by 0.05 eV (3.8%), where the percentages are of those energies' mean size. The film is taken to be this form of the crystal, though it may grow in another, or be amorphous.", "method": "Plane-wave PAW DFT. rev-vdW-DF2 made the structures and vibrations, from starts that learned potentials proposed, and r²SCAN+rVV10, optB88-vdW and RPBE are single points on those structures. optB88-vdW is close kin to rev-vdW-DF2, so their agreement shows little, and RPBE has no dispersion, so it binds large fragments too weakly. A star marks what is adsorbed. Each fragment is alone in its cell on a clean face, where a film that grows is crowded and rough. Energies are electronic, with no zero-point energy unless they say so. The slab is Rh48Si48, with its lowest 48 atoms held, in a cell of 1.58 nm² by 22.5 Å, with a dipole correction. Its k-mesh is 2×2 shifted for structures and 2×2 shifted for energies, which are extrapolated from a Gaussian smearing of 0.2 eV. Each energy had a search for lower electronic states. rev-vdW-DF2's also tested for a magnet, and the other methods have spin only where it found one. Free molecules and solids were relaxed in rev-vdW-DF2 too, in cells and meshes of their own, and each method has one cutoff for them and the slab. Atoms count as bonded within 1.22 times the sum of their covalent radii plus 0.1 Å, and hollows of different stacking aren't told apart. Wavenumbers are with the slab held still, so by the reduced mass the stretch of a bond to one of its atoms is too low, by up to about half where that atom is much the lighter.", "search": "The learned potential PET-MAD relaxed 40 starts, which were made by docking it at random sites. It then tried 16 changes to the lowest. Another learned potential relaxed 96 more starts. DFT relaxed 4 of the proposed structures.", "known_errors": ["Against 9 binding energies of H, O and small molecules on Ru, Rh and Ir, derived from measurements, the mean absolute error was 0.33 eV (29% of the mean size) in rev-vdW-DF2, 0.49 (43%) in r²SCAN+rVV10, 0.33 (29%) in optB88-vdW and 0.29 (25%) in RPBE. In rev-vdW-DF2, all of them were too strong. RPBE's error is mostly that of NH₃ and two alkanes, which it binds too weakly or not at all. In rev-vdW-DF2, 7 differences between them of over 0.2 eV (0.61 on average) were 25% off, and 100% had the right sign. So rev-vdW-DF2 missed our pass mark (0.2 eV and 25%, with differences under 50% off and 85% right in sign). Trends between faces are barely tested. No measured case had a halogen, a precursor or a large ligand, or was on Mo or a compound.", "A random 75 early fragments were searched again, about three times as hard and from another seed. In rev-vdW-DF2 that found a state over 0.1 eV lower (3% of a mean formation energy) in 6 of them, by at most 0.8 eV. The larger ones among them had had about 50 to 65 starts on PET-MAD, where later ones have 112."], "formation_energy_eV": {"reaction": "2 CH4(g) → CH2C* + 3 H2(g)", "rev-vdW-DF2": 2.8, "r²SCAN+rVV10": 3.0, "optB88-vdW": 2.83, "RPBE": 3.38, "range": "0.58 eV, 19% of their mean size (0.20 eV without RPBE)", "signs": "agree"}, "in_rev-vdW-DF2": {"bonded": "C to 2 Rh and 2 Si; C to 1 Si", "bonds_to_the_slab_Å": {"C1–Si(s)": [1.8, 2.28], "C1–Rh(s)": [2.08, 2.2], "C2–Si(s)": [1.94]}, "own_bonds_Å": {"C1–C2": 1.49, "C2–H3": 1.1, "C2–H4": 1.1}, "bader_charge_e": -1.51, "bader_charges_e": {"C1": -1.05, "C2": -0.54, "H3": 0.04, "H4": 0.04}, "work_function_eV": {"clean": 4.84, "with_it": 4.68}, "d_band_centre_of_the_bonded_atoms_when_clean_eV": -2.06, "largest_move_of_a_slab_atom_Å": 0.32, "poses_and_their_eV_above_it_on_the_structures_mesh": [["C to 2 Rh and 2 Si; C to 1 Si", 0.0], ["C to 2 Rh and 2 Si; C to 1 Si", 0.08], ["C to 2 Rh and 1 Si; C to 1 Rh", 0.18], ["C to 1 Rh and 1 Si", 0.22]], "structure_Å": "C1 0.00 0.00 0.90; C2 0.31 1.09 1.87; H3 -0.52 1.37 2.54; H4 1.24 0.95 2.44; Rh(s) 1.12 -0.14 -0.85; Rh(s) -1.41 0.82 -0.57; Si(s) -0.85 -1.46 0.27; Si(s) 0.57 2.10 0.24"}, "run_times": ["a search for a fragment's poses with the learned potential PET-MAD (100 atoms): 212 s on 16 vCPUs (AMD EPYC).", "relaxations with a learned potential, and not DFT (100 atoms): 13 s on one shared H100.", "rev-vdW-DF2 relaxation of a slab, 5 runs (96 to 100 atoms): 34 to 182 s each on 16 vCPUs (AMD EPYC).", "rev-vdW-DF2 single point on a slab, with a search for lower electronic states, 3 runs (96 to 100 atoms): 20 to 265 s each on 16 vCPUs (AMD EPYC).", "r²SCAN+rVV10 single point on a slab, with a search for lower electronic states, 2 runs (96 to 100 atoms): 98 to 209 s each on 16 vCPUs (AMD EPYC).", "optB88-vdW single point on a slab, with a search for lower electronic states, 2 runs (96 to 100 atoms): 34 s each on 16 vCPUs (AMD EPYC).", "RPBE single point on a slab, with a search for lower electronic states, 2 runs (96 to 100 atoms): 19 to 22 s each on 16 vCPUs (AMD EPYC).", "rev-vdW-DF2 force constants of an adsorbate by finite differences in the DFT code (100 atoms): 636 s on 16 vCPUs (AMD EPYC)."]}